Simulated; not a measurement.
{"formula": "Ca7Al3N2", "space_group": "Cmmm", "property": "plasma frequency and Fermi velocity", "method": {"name": "r²SCAN", "program": "The DFT code and BoltzTraP2 26.3.1", "known_error": "In our tests on 28 metals, its plasma frequencies missed the measured ones by 13% in the median and were mostly too high, most of all in the magnets Fe and FeSn, at 1.7 and 2.6 times the measured."}, "notes": ["BoltzTraP2 interpolated the bands from 345 irreducible k-points. The sums over the Fermi surface are at 300 K, without spin–orbit coupling. The plasma frequency is Drude's, unscreened. All electrons are taken to have one mean free path λ, which isn't calculated. Correlations that make electrons heavier are left out."], "structure": {"cell": {"a": 4.781, "b": 24.349, "c": 4.916}, "sites": [["Ca", "2a", 0, 0, 0], ["Ca", "4i", 0, 0.1978, 0], ["Ca", "4i", 0, 0.3994, 0], ["Ca", "4j", 0, 0.101, 0.5], ["Al", "2c", 0.5, 0, 0.5], ["Al", "4j", 0, 0.2828, 0.5], ["N", "4i", 0, 0.103, 0]], "relaxed_in": "r²SCAN", "starting_structure": "a calculated one, made by putting other elements into a structure from the Materials Project or the Crystallography Open Database and relaxing it with the learned potential PET-OMat"}, "values": {"plasma_frequency_eV": 3.05, "rms_fermi_velocity_1e5_m_per_s": 4.38, "resistivity_times_mean_free_path_1e-16_ohm_m2": 24.1, "lowest_plasma_frequency_eV": 2.43, "highest_plasma_frequency_eV": 3.37, "resistivity_times_mean_free_path_along_best_axis_1e-16_ohm_m2": 19.8, "resistivity_times_mean_free_path_along_worst_axis_1e-16_ohm_m2": 37.9}, "ground_state": {"method": "r²SCAN", "program": "dft", "energy_above_hull_meV_per_atom": 27, "magnetic_order": "none"}, "notes_on_the_results": {"notes": ["The plasma frequency is 3.37 eV along c, 3.26 along a and 2.43 along b, with a root mean square of 3.05. On their own k-mesh, these sums have 0.44 states per eV and atom at the Fermi level.", "The resistivity times λ is 19.8 × 10⁻¹⁶ Ω m² along c, 21.0 along a and 37.9 along b, with a harmonic mean of 24.1."]}, "run_times": {"this_property": ["r²SCAN single point with band energies, 5 runs (12 atoms, 160 k-points): from 10 s (bands at 60 k-points) to 17 s (bands at 345 k-points) on 16 vCPUs (AMD EPYC), summing to 69 s.", "BoltzTraP2, band interpolation and Boltzmann transport, 3 runs (12 atoms, 6 bands): from 2 s (60 irreducible k-points) to 3 s (345 irreducible k-points) on 4 vCPUs (AMD EPYC), summing to 7 s.", "Together these used 19 vCPU-minutes."]}}